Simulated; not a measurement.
{"formula": "Sr2MgIr3Sb4", "space_group": "P-4m2", "property": "Mössbauer parameters", "of": {"nucleus": "193Ir"}, "method": {"name": "r²SCAN", "program": "dft", "known_error": "These runs use's own PAW data, which differ from the ground state's."}, "notes": ["Spin–orbit coupling is left out, which can move the gradients at and beside Ir and Sb. In our tests it moved some heavy elements' by next to nothing, and Bi's in Bi₂Se₃ by over half."], "values": {"sites": {"Ir1": {"isomer_shift_mm_per_s": -1.26, "quadrupole_splitting_mm_per_s": -0.51, "Vzz_1e21_V_per_m2": -3.31, "asymmetry": 0, "Vzz_axis": "along c"}, "Ir2": {"isomer_shift_mm_per_s": -0.03, "quadrupole_splitting_mm_per_s": -1.48, "Vzz_1e21_V_per_m2": -9.43, "asymmetry": 0.31, "Vzz_axis": "along c (towards a neighbouring Sb)"}}, "mean_isomer_shift_mm_per_s": -0.44}, "structure": {"cell": {"a": 4.603, "c": 10.919}, "sites": [["Sr", "2g", 0, 0.5, 0.2558], ["Mg", "1a", 0, 0, 0], ["Ir", "1b", 0.5, 0.5, 0], ["Ir", "2g", 0, 0.5, 0.6155], ["Sb", "1c", 0.5, 0.5, 0.5], ["Sb", "1d", 0, 0, 0.5], ["Sb", "2g", 0, 0.5, 0.8578]], "relaxed_in": "r²SCAN", "starting_structure": "a calculated one from the Alexandria database"}, "ground_state": {"method": "r²SCAN", "program": "dft", "energy_above_hull_meV_per_atom": 95, "magnetic_order": "none"}, "notes_on_the_results": {"notes": ["The parameters are for atoms at rest. Velocities are for the γ ray of 73 keV. The splitting has the sign of eQVzz, for the ground level's tabulated quadrupole moment Q of +751 mb (Stone, IAEA, INDC(NDS)-0833, 2021). A site's number counts its element's sites in the structure's order.", "By Löwdin's projections in the DFT code, Ir1's d orbitals hold 8.36 electrons, and dxy + dx²−y² − (dxz + dyz)/2 − dz² is +0.04, with z along the axis of Vzz; Ir2's d orbitals hold 8.27 electrons, and dxy + dx²−y² − (dxz + dyz)/2 − dz² is −0.14, with z along the axis of Vzz. These counts move charge from anions to cations, so they compare only between sites with like neighbours, and to about 0.03 electron. A positive imbalance makes Vzz more positive, but uneven p orbitals, which aren't counted, often outweigh it.", "The isomer shift is against Ir metal, from the density at the nucleus by a straight line that is fitted to the measured shifts of 7 sites. So few sites make the known error itself unsure, and five of them are complex ions, which we calculated in salts of our own choice."]}, "run_times": {"this_property": ["r²SCAN single point with electric field gradients (10 atoms, 1,620 k-points): 6.3 min on 4 vCPUs (Intel Xeon).", "r²SCAN single point with electric field gradients on a coarser k-mesh as a check (10 atoms, 784 k-points): 86 s on 4 vCPUs (Intel Xeon).", "r²SCAN single point (10 atoms, 384 k-points): 46 s on 4 vCPUs (AMD EPYC).", "Together these used 34 vCPU-minutes."]}}